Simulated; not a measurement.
{"formula": "Nb6NiRh", "space_group": "Pm-3", "property": "optical response and colour of a metal", "method": {"name": "r²SCAN", "program": "dft", "known_error": "In our tests on 21 metals, its reflectance near 633 nm missed the measured one by 4 percentage points in the median, but by 19 to 28 in copper, TiN and AuAl₂, and in an earlier test by 38 in VN."}, "notes": ["The spectrum is that of independent particles, without local fields or spin–orbit coupling. The free electrons' damping isn't calculated, but taken as 0.1 eV. The transitions between bands are smeared by 0.1 eV, and their lifetimes, which would smooth peaks and dips, are left out.", "A reflectance is a flat surface's at normal incidence, and the colour is that of its mirror reflection in daylight. They and ε are means over polarisations. The film is free-standing and has that mean ε, and the sunlight is AM1.5G. The sphere is far smaller than the wavelength, and a value for a range is a mean over photon energy.", "The lowest plasmon is taken as the first energy at which ε₁ rises through zero with an ε₂ under 2, or under 5 if that zero is sharp. The strongest peak of energy loss can lie far higher. Over 8 eV ε₁ often grazes zero, so the plasmon can be many eV wide, and another zero could have counted. Its energy hasn't been tested against measurement."], "values": {"unscreened_plasma_energy_of_free_electrons_eV": 2.9, "lowest_plasmon_eV": 21.05, "interband_onset_eV": null, "reflectance_percent": {"450 nm": 67, "550 nm": 66, "633 nm": 66, "650 nm": 66}, "permittivity_at_633_nm": {"ε1": -6.0, "ε2": 38}, "interband_ε2": {"0.5 eV": 124, "0.75 eV": 86, "1 eV": 75, "1.25 eV": 61, "1.5 eV": 52, "2 eV": 37, "3 eV": 18, "5 eV": 12}, "plasmonic_quality_−ε1/ε2_at_633_nm": 0.16, "colour_CIELAB": {"L*": 85, "a*": -1, "b*": -1, "C*": 1}, "sunlight_absorbed_by_an_opaque_piece_percent": 31, "daylight_through_a_10_nm_film_percent": 11, "absorption_of_a_small_sphere_in_water_um2_per_um3": {"400 to 700 nm": 8.8, "700 to 1350 nm": 2.6}, "mean_interband_ε2_from_800_to_2500_nm": 76}, "structure": {"cell": {"a": 5.11}, "sites": [["Nb", "6f", 0.2493, 0, 0.5], ["Ni", "1a", 0, 0, 0], ["Rh", "1b", 0.5, 0.5, 0.5]], "relaxed_in": "r²SCAN", "starting_structure": "a calculated one, made by putting other elements into a structure from the Materials Project or the Crystallography Open Database and relaxing it with the learned potential PET-OMat"}, "ground_state": {"method": "r²SCAN", "program": "dft", "energy_above_hull_meV_per_atom": 33, "magnetic_order": "none"}, "notes_on_the_results": {"notes": ["The mean ε₁ first rises through zero at 0.66 eV, but with an ε₂ of 98 that is too damped to count as a plasmon. The lowest zero that is sharp, or has little loss, is the plasmon at 21.05 eV.", "Up to 8 eV, the mean ε₂ of the transitions between bands has a local peak of 14 at 4.6 eV. It is already over 1 at 0.3 eV, the lowest energy that is looked at, so no onset is given. A clear window, in which it stays under 1 just above the plasmon, is looked for only where the plasmon lies under 5 eV.", "The absorption of a small sphere of it in water has no strong, clear peak between 0.5 and 5 eV, but rises to 46 μm² per μm³ by 5 eV. The sphere's plasmon needs ε₁ near −3.5 and a small ε₂."]}, "run_times": {"this_property": ["r²SCAN single point with independent-particle optics (8 atoms, 432 k-points, 139 bands, k·p interpolation between the k-points): 58 s on 4 vCPUs (AMD EPYC)."]}}